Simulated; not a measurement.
{"formula": "TaNbPtAu", "space_group": "P4mm", "property": "Bader charges", "method": {"name": "r²SCAN, with Bader's analysis of the density", "program": "our DFT code", "known_error": "In our tests on over 100 crystals, our DFT code's and VASP's mean charges of an element differed by 0.01 e in the median, and by about 0.3 e at most, in perchlorates, where our DFT code's match a calculation with all the electrons."}, "notes": ["A Bader charge is not an oxidation state: in a salt it's usually smaller, and in an alloy it also counts how the atoms share the space.", "Our own script averages the atoms' charges, and gives any maximum of the density on a bond between two like atoms of a non-metal or metalloid to those atoms.", "Electrons between the atoms, as in an electride, count as an atom's unless the density has a maximum there.", "The values leave out spin–orbit coupling."], "values": {"mean_charges_e": {"Ta": 1.06, "Nb": 0.92, "Pt": -1.11, "Au": -0.87}, "mean_basin_volumes_Å3": {"Ta": 14.9, "Nb": 15.0, "Pt": 19.4, "Au": 19.3}}, "structure": {"cell": {"a": 3.375, "c": 6.035}, "sites": [["Ta", "1a", 0, 0, 0], ["Nb", "1b", 0.5, 0.5, 0.2867], ["Pt", "1b", 0.5, 0.5, 0.7866], ["Au", "1a", 0, 0, 0.523]], "relaxed_in": "r²SCAN", "starting_structure": "a calculated one from the Alexandria database"}, "ground_state": {"method": "r²SCAN", "program": "our DFT code", "energy_above_hull_meV_per_atom": 73, "magnetic_order": "none"}, "run_times": {"this_property": ["Our DFT code, r²SCAN single point with Bader charges (4 atoms, 3,072 k-points): 43 s on 4 vCPUs (Intel Xeon)."]}}